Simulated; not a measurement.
{"formula": "ScPO4", "space_group": "I4_1/amd", "property": "point defect", "of": {"defect": "Sm on Sc's site"}, "method": {"name": "r²SCAN supercell at one k-point, searched from several starting structures in PBEsol, relaxed in VASP, given its energies by single points in our DFT code, corrected for its size, and set against HSE06's band edges, with the 4f electrons of Sm held in the core, as many as Sm³⁺ has", "program": "VASP 6.6.1 for the supercells' structures, with our DFT code for their energies, our DFT code for the band edges and the permittivity, and pydefect 0.10.1 for the correction", "known_error": "This sort of defect wasn't checked systematically, but donors' levels deeper than 0.1 eV were 0.4 eV from measured ones on average, and anion vacancies' 0.6 eV; any level at which the 4f shell of Sm gains or loses an electron is missing, and so is any charge that needs one; formation energies were 0.5 eV off for Schottky and Frenkel pairs, nearly all in halides, and a like calculation of neutral oxygen vacancies was 0.8 eV off. All those tests but the oxygen vacancies' had VASP's energies for the supercells, and not our DFT code's. The cells weren't relaxed again in our DFT code, which would usually change the energies only slightly."}, "notes": ["Charges from +2 to −2 were calculated, in a supercell of 96 atoms whose images lie 11.0 Å apart. There, at one mean-value k-point, away from Γ, VASP relaxed 15 defect structures with PBEsol, and then, with r²SCAN, the best at each charge that the defect held. A relaxation stops, often at its first step in the second functional, once it is predicted to gain under 4 meV more in the first or 8 meV in the second, and that gain is counted. One that runs out of steps may have up to 50 meV left. The size correction (after Kumagai and Oba) uses a static permittivity of 10.2 to 12.7 by axis.", "The 4f electrons of Sm are held in the core, so any band edge, level or trapping that they would bring is left out.", "O₂ is taken as no richer than at 1000 K and 1 bar, and all else is at 0 K.", "An electron that might trap itself beside it wasn't sought. Only the nearest neighbours are listed, so longer bonds may be left out. HSE06 often makes so wide a gap too narrow, by a few tenths of an eV or, in the widest, by over 2 eV, so levels may lie further from one edge or both than is given, and one just inside the true gap may be missed. The edges' error also passes into the formation energies of charged states, and of those with a shallow or localised carrier.", "The remaining notes are on the crystal's structure and ground state.", "The gap in r²SCAN is typically 20 to 30% too narrow, by our tests."], "caution": "Some of these results are doubtful; see the notes after them.", "structure": {"origin_choice": 2, "cell": {"a": 6.591, "c": 5.793}, "sites": [["Sc", "4a", 0, 0.75, 0.125], ["P", "4b", 0, 0.25, 0.375], ["O", "16h", 0, 0.0698, 0.2065]], "relaxed_in": "r²SCAN", "starting_structure": "a measured one from the Crystallography Open Database"}, "values": {"host_band_gap_eV": 6.7, "stable_charges": [0], "transition_levels": [], "formation_energy_with_fermi_level_at_valence_band_top_eV": {"0": 0.75}, "formation_energy_with_fermi_level_in_mid_gap_eV": 0.75, "growth_for_these_energies": {"favours_the_defect": "most", "chemical_potentials_from_elements_at_0_K_eV": {"Sm": -4.69, "Sc": -4.04}, "in_equilibrium_with": ["solid SmPO₄ from the Materials Project"]}}, "ground_state": {"method": "r²SCAN", "program": "our DFT code", "energy_above_hull_meV_per_atom": 0, "magnetic_order": "none"}, "notes_on_the_results": {"notes": ["Aligned by the mean electrostatic potential, HSE06's valence-band top lies 0.81 eV below r²SCAN's, and its conduction-band bottom 0.65 eV above r²SCAN's, whose gap is 5.24 eV with the supercell's settings. Unless it is said below, a deep level stays put while those edges move, so its depth changes by that edge's shift.", "The formation energies and levels are from single points in our DFT code with r²SCAN, at the same k-point, on the structures that VASP relaxed: the perfect cell's and the defect's at a charge of 0, and also as the trapped hole distorts it. The elements' energies are our DFT code's too, as the chemical potentials are. The structures, the spins, the orbitals that decide which states count and the relaxation that follows a capture are VASP's. So are r²SCAN's own gap and band edges above, and the energy by which the perfect crystal traps a carrier, which therefore compares only roughly with the energies here. Our DFT code holds the 4f electrons of Sm in the core too, with an f projector that was set by agreement with VASP.", "At a charge of 0, it has 8 O at 2.27 to 2.38 Å, where Sc had 8 O at 2.16 to 2.26 Å. At a charge of +1 the defect has the localised hole. 50% of its orbital is on one O, with 26% in all on two more O nearby. The first O's bond to P, of 1.53 Å, lengthens by 0.04 Å, its bond to Sc, of 2.18 Å, lengthens by 0.14 Å, and its bond to Sm, of 2.37 Å, lengthens by 0.10 Å.", "The following capture's numbers are only for information, and aren't settled, since the energy of one of its two charges isn't. At a charge of +1 the defect can capture an electron from the conduction-band bottom, which frees 6.37 eV. The atoms then move, by 1.4 amu^½ Å in mass-weighted distance, and give 0.83 eV to phonons, so the emission peaks at 5.54 eV. Of that relaxation, 0.33 eV is the correction for the cell's size, mostly for the ions' polarisation beyond it. The motion and its forces are only those within the cell. By the forces that set off that motion, the phonons' mean energy is 79 meV, and so the Huang–Rhys factor is 11. That makes the band 0.60 eV wide at half its height in the cold, and 0.63 eV at 300 K. The two states' parabolas cross 9.2 eV up, which is the classical barrier to capture without light. Any error in HSE06's gap passes into these energies.", "A hole traps itself beside it by 0.32 eV, and in the perfect crystal by 0.40 eV, both by VASP, so the defect hardly binds it, and the energy and levels at a charge of +1 aren't counted.", "These numbers aren't settled, and are only for information. With the Fermi level at the valence-band top, the formation energy came out at 0.42 eV at a charge of +1. A localised carrier's energy is from an orbital of the distorted cell without it, and moves with its band edge from r²SCAN to HSE06. Counted from the valence-band top, the runs put the level (+1/0) at 0.33 eV."]}, "run_times": {"this_property": ["Our DFT code, r²SCAN single point, 2 runs: 6 s (12 atoms, 72 k-points) and 30 s (96 atoms, 1 k-point) on 4 vCPUs (Intel Xeon).", "Our DFT code, r²SCAN single point, 2 runs (96 atoms, 1 k-point): 11 to 14 s each on 16 vCPUs (Intel Xeon).", "Our DFT code, HSE06 single point with band energies (12 atoms, 45 k-points, bands at 3 k-points): 20 s on 16 vCPUs (AMD EPYC).", "Our DFT code, r²SCAN single point with band energies (12 atoms, 192 k-points, bands at 4 k-points): 6 s on 4 vCPUs (AMD EPYC).", "Our DFT code, r²SCAN DFPT Γ-point phonons, permittivity and Born charges with their ground state (12 atoms, 72 k-points, further k-points of its own for the field's response): 12 s on 16 vCPUs (Intel Xeon).", "pydefect, finite-size charge corrections, 18 runs: 3 to 5 s each on 4 vCPUs (AMD EPYC), summing to 67 s.", "Our DFT code, r²SCAN single point with band energies (12 atoms, 192 k-points, bands at 18 k-points): 13 s on 4 vCPUs (Intel Xeon).", "Its runs, timed or not, include those on the perfect crystal, and any on an element, but not those behind its hull of competing phases."]}}